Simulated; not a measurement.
{"formula": "VRhAl2", "space_group": "P4/mmm", "property": "orbital make-up of the electronic states", "method": {"name": "r²SCAN, with Löwdin's projections of the states", "program": "our DFT code", "known_error": "In our tests on 61 crystals, our DFT code and VASP agreed within 0.05 eV on a centre and 1 point on a share nine times in ten, but another choice of orbitals often changes a share by 10 to 60% of itself, and typically moves a centre by 0.1 eV, or by 0.3 for an early metal's d and 0.7 for a metal's p."}, "notes": ["Our DFT code projects the states on free atoms' orbitals, made orthogonal by Löwdin's method, and our own script averages over energy, so counts and shares are approximate.", "A shell's centre is the mean energy of the middle 80% of its filled states, over all its element's atoms, and its marks are the means around their 10% and 90% points. Its count includes its share of the bonds, so a formally empty shell has one too.", "Energies are from the Fermi level, and states are counted down to −12 eV, or −17 for V 3d and Al 3p. A shell may have gaps between its marks, so its centre is a mean and needn't be a level. Weight in a distant band can pull a mark far out, and the centre too.", "Densities of states are of both spins, and are converged to about 5%, except beside narrow peaks and in dips. Those at the Fermi level are averaged over about 0.1 eV, so beside a steep edge they take in its tail.", "The rest of the states lies in shells that aren't named, such as most elements' outer s, or in no orbital, as between the atoms. Most metals' empty p shells aren't projected on, so their neighbours' counts and shares take in part of that weight."], "caution": "The crystal's structure or ground state is in some doubt; see the notes after the results.", "values": {"filled_shells": {"V 3d": {"electrons_per_atom": 4.0, "centre_eV": -1.72, "lower_mark_eV": -4.0, "upper_mark_eV": -0.4}, "Rh 4d": {"electrons_per_atom": 8.5, "centre_eV": -3.5, "lower_mark_eV": -5.9, "upper_mark_eV": -1.7}, "Al 3p": {"electrons_per_atom": 2.2, "centre_eV": -4.07, "lower_mark_eV": -7.6, "upper_mark_eV": -1.3}}, "states_at_the_fermi_level_per_eV_per_atom": 0.63, "mean_states_per_eV_per_atom_in_ranges_from_the_fermi_level": {"−1.5 to 0 eV": 0.58, "−0.3 to 0 eV": 0.42, "0 to 0.3 eV": 0.58, "0 to 1.5 eV": 0.62}, "shares_at_the_fermi_level_percent": {"V 3d": 70, "Al 3p": 14, "Rh 4d": 10, "the rest": 6}, "states_at_the_fermi_level_per_eV_per_atom_of_its_element": {"V 3d": 1.76, "Rh 4d": 0.26, "Al 3p": 0.17}}, "structure": {"cell": {"a": 2.946, "c": 6.467}, "sites": [["V", "1a", 0, 0, 0], ["Rh", "1b", 0, 0, 0.5], ["Al", "2h", 0.5, 0.5, 0.2698]], "relaxed_in": "r²SCAN", "starting_structure": "a calculated one from the Alexandria database"}, "ground_state": {"method": "r²SCAN", "program": "our DFT code", "energy_above_hull_meV_per_atom": 70, "magnetic_order": "antiferromagnetic"}, "notes_on_the_results": {"notes": ["Within 1.5 eV of the Fermi level the density of states, per eV and atom and averaged over about 0.1 eV, is highest (1.43) at −1.40 eV. It stays above half of that from −1.78 to −1.23 eV, which reaches beyond those 1.5 eV. Within 1.5 eV of the Fermi level it is lowest (0.34) at −0.55 eV.", "The remaining notes are on the crystal's structure and ground state.", "Only some starts reach its moments, and DFT often gives such a metal moments that the real one lacks, so this one's may not be real."]}, "run_times": {"this_property": ["Our DFT code, r²SCAN single point with density of states (8 atoms, 9×9×9 k-mesh, 17×17×17 k-mesh for the density of states, spin-polarised): 26 s on 16 vCPUs (AMD EPYC)."]}}